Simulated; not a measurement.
{"formula": "KCoScCl6", "space_group": "C2", "property": "orbital make-up of the electronic states", "method": {"name": "r²SCAN+U+rVV10 (U = 2.3 eV on Co), with Löwdin's projections of the states", "program": "our DFT code", "known_error": "In our tests on eleven compounds of Cr to Ni, VASP's U, which acts on other orbitals than our DFT code's, gave the d states 1 to 9 points more of the valence edge, in one made the lowest empty state another band's, and moved the d states' centre up by up to 0.4 eV and the anion's p down by up to 0.6 in the five where those were compared, while another choice of orbitals often changes a share by 10 to 60% of itself."}, "notes": ["Our DFT code projects the states on free atoms' orbitals, made orthogonal by Löwdin's method, and our own script averages over energy, so counts and shares are approximate.", "A shell's centre is the mean energy of the middle 80% of its filled states, over all its element's atoms, and its marks are the means around their 10% and 90% points. Its count includes its share of the bonds, so a formally empty shell has one too.", "Energies are from the valence-band top, and states are counted down to −12 eV, or −17 for K 3p, Sc 3d and Cl 3p. A shell may have gaps between its marks, so its centre is a mean and needn't be a level. Weight in a distant band can pull a mark far out, and the centre too.", "The U lowers the filled states of the shell that it acts on and raises the empty ones, so these figures depend on its size.", "The shares of the highest filled and the lowest empty state are means over any states that are degenerate with them. Those within 0.3 eV can differ, since a flatter band nearby can outweigh that state.", "The rest of the states lies in shells that aren't named, such as most elements' outer s, or in no orbital, as between the atoms. Most metals' empty p shells aren't projected on, so their neighbours' counts and shares take in part of that weight.", "The d shell of Sc is wide enough to take in part of the neighbours' states, so its weight in the filled states can be too high.", "The remaining notes are on the crystal's structure and ground state.", "The crystal's structure is within 0.1 Å of space group P312.", "In our tests on five chlorides and bromides, the gap in r²SCAN with a U was up to 1.5 eV too narrow.", "r²SCAN+U+rVV10 can choose the wrong magnetic order, or give one to a crystal that really has none.", "With a U, an order of the d orbitals can distort a crystal far more than it really does."], "caution": "The crystal's structure or ground state is in some doubt; see the notes after the results.", "values": {"filled_shells": {"K 3p": {"electrons_per_atom": 6.0, "centre_eV": -11.33, "lower_mark_eV": -11.4, "upper_mark_eV": -11.3}, "Co 3d": {"electrons_per_atom": 7.2, "centre_eV": -2.67, "lower_mark_eV": -4.4, "upper_mark_eV": -0.2}, "Sc 3d": {"electrons_per_atom": 1.5, "centre_eV": null, "lower_mark_eV": null, "upper_mark_eV": -1.1}, "Cl 3p": {"electrons_per_atom": 5.6, "centre_eV": -1.69, "lower_mark_eV": -3.2, "upper_mark_eV": -0.5}}, "shares_within_0.3_eV_of_the_valence_band_top_percent": {"Cl 3p": 71, "Co 3d": 28, "the rest": 1}, "shares_within_0.3_eV_of_the_conduction_band_bottom_percent": {"Co 3d": 91, "Sc 3d": 4, "Cl 3p": 3, "the rest": 2}, "shares_of_the_highest_filled_state_percent": {"Cl 3p": 83, "Co 3d": 16, "the rest": 1}, "shares_of_the_lowest_empty_state_percent": {"Co 3d": 88, "Sc 3d": 7, "Cl 3p": 3, "the rest": 3}, "other_spins_edge_below_the_valence_band_top_eV": 0.06, "other_spins_edge_above_the_conduction_band_bottom_eV": 0.61, "top_and_bottom_have_opposite_spins": true}, "structure": {"cell": {"a": 6.389, "b": 11.103, "c": 6.749, "beta": 90.17}, "sites": [["K", "2a", 0, 0, 0], ["Co", "2b", 0, 0.6665, 0.5], ["Sc", "2b", 0, 0.3337, 0.5], ["Cl", "4c", 0.1252, 0.5021, 0.7126], ["Cl", "4c", 0.1808, 0.8146, 0.7085], ["Cl", "4c", 0.1879, 0.1839, 0.71]], "relaxed_in": "r²SCAN+U+rVV10 (U = 2.3 eV on Co)", "starting_structure": "a calculated one from the Alexandria database"}, "ground_state": {"method": "r²SCAN+U+rVV10", "program": "our DFT code", "energy_above_hull_meV_per_atom": 13, "magnetic_order": "ferromagnetic", "kind_of_order_is_decided_in_this_method": false}, "notes_on_the_results": {"notes": ["Part of Sc 3d lies far down, among the s bands, which pull its lower mark down to −11.3 eV, and can pull its centre too, which comes out at −2.81 eV, so neither is given as a value.", "The highest energy at which K 3p holds most of the states is −11.27 eV, and the next band begins 6.80 eV above that.", "The remaining notes are on the crystal's structure and ground state.", "The crystal's relaxation began in space group P312 with 9 atoms in the primitive cell, and didn't keep that symmetry.", "The magnetic order is undecided, since the lowest states are too close to rank with confidence.", "The electrons with a U may settle in several states, and this is the lowest that a search found in this cell."]}, "run_times": {"this_property": ["Our DFT code, r²SCAN+U+rVV10 single point with density of states (9 atoms, 100 k-points, 900-point k-mesh for the density of states, spin-polarised): 2.2 min on 16 vCPUs (Intel Xeon)."]}}